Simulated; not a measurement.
{"formula": "Rb2Al2Si3O10", "space_group": "Fdd2", "property": "relaxed structure and formation energy", "method": {"name": "r²SCAN", "program": "dft", "known_error": "On oxides and halides in our tests, it missed measured formation enthalpies by 0.07 eV per atom and volumes by 1% on average. Its competing phases and elements may have used any of our builds. Put on one zero, their energies agreed within 0.13 meV per atom in nine of ten, but about one magnetic run in fifty ended in another state."}, "notes": ["A learned potential took the relaxation's first steps, and DFT finished it. No distortion of lower symmetry was looked for, except any that an order of spins or orbitals brings, so the crystal may be unstable against one.", "The hull is built from a list of measured and predicted phases of these elements, in the same method. Most of those were relaxed by a learned potential and then loosely by DFT, which in a few left the potential's cell as it was.", "A label such as Si1 counts that element's sites, in the structure's order.", "The formation energy is relative to bcc Rb, fcc Al, diamond Si and O₂ molecules.", "Our list of phases has no other structure of this formula, so none was compared.", "The gap in r²SCAN is typically 20 to 30% too narrow, by our tests."], "values": {"formation_energy_eV_per_atom": -3.021, "energy_above_hull_meV_per_atom": 14, "cohesive_energy_eV_per_atom": 6.03, "band_gap_eV": 5.46, "gap_is_direct": true, "least_direct_gap_eV": 5.46, "density_g_per_cm3": 2.97, "volume_Å3_per_atom": 15.4, "magnetic_order": "none", "dimensions_of_bonding": 3, "is_polar": true, "nearest_neighbours_Å": {"Si–O": 1.61, "Al–O": 1.74, "Rb–O": 2.92}, "neighbours": {"Rb": "10 O at 2.92 to 3.56 Å [1 more O at 3.72 Å]", "Al": "4 O (1 at 1.74, 1 at 1.75 and 2 at 1.76 Å) [AlO₄ tetrahedron, angles 107 to 113°]", "Si1 and Si2": "4 O at 1.61 to 1.65 Å [SiO₄ tetrahedron, angles 107 to 115°]", "O1": "1 Si at 1.61 Å, 1 Al at 1.75 Å (Si–O–Al 137°) and 2 Rb at 2.92 and 3.56 Å", "O2": "1 Si at 1.61 Å, 1 Al at 1.74 Å (Si–O–Al 138°) and 1 Rb at 3.43 Å", "O3": "1 Si at 1.62 Å, 1 Al at 1.76 Å (Si–O–Al 122°) and 3 Rb (1 at 2.99, 1 at 3.15 and 1 at 3.39 Å)", "O4": "2 Si at 1.64 and 1.65 Å (139° apart) and 2 Rb at 3.01 and 3.31 Å", "O5": "1 Si at 1.62 Å, 1 Al at 1.76 Å (Si–O–Al 128°) and 2 Rb at 3.37 and 3.42 Å"}, "shortest_distances_of_other_pairs_Å": {"Al–Si": 2.96, "Si–Si": 3.08, "Rb–Al": 3.63, "Rb–Si": 3.67, "Al–Al": 3.74}, "lowest_mixture_of_other_formulas": [{"formula": "RbAlSi2O6", "space_group": "I4_1/a", "share_of_atoms": 0.588, "formation_energy_eV_per_atom": -3.043, "structure_is_by_analogy": true}, {"formula": "RbAlSiO4", "space_group": "Pna2_1", "share_of_atoms": 0.412, "formation_energy_eV_per_atom": -3.025, "structure_is_from": "the Materials Project"}], "energy_above_that_mixture_meV_per_atom": 14}, "structure": {"cell": {"a": 17.266, "b": 18.605, "c": 6.522}, "sites": [["Rb", "16b", 0.0464, 0.187, 0], ["Al", "16b", 0.04, 0.0933, 0.4887], ["Si", "8a", 0, 0, 0.8714], ["Si", "16b", 0.1022, 0.4668, 0.7471], ["O", "16b", 0.0452, 0.0595, 0.7384], ["O", "16b", 0.0548, 0.4175, 0.9058], ["O", "16b", 0.0599, 0.1861, 0.4813], ["O", "16b", 0.0633, 0.459, 0.5171], ["O", "16b", 0.1033, 0.0501, 0.317]], "relaxed_in": "r²SCAN", "before_relaxation": {"source": "a calculated one from the Materials Project", "space_group": "Fdd2", "cell": {"a": 17.607, "b": 18.869, "c": 6.606}, "sites": [["Rb", "16b", 0.046, 0.1885, 0], ["Al", "16b", 0.0408, 0.0925, 0.4903], ["Si", "8a", 0, 0, 0.8732], ["Si", "16b", 0.1009, 0.4655, 0.7487], ["O", "16b", 0.0434, 0.0602, 0.7409], ["O", "16b", 0.0525, 0.4158, 0.9018], ["O", "16b", 0.0623, 0.1845, 0.4828], ["O", "16b", 0.0636, 0.4601, 0.5173], ["O", "16b", 0.1037, 0.0477, 0.3241]]}}, "notes_on_the_results": {"notes": ["Through its 4 O, Al shares corners with 4 Si. Through its 4 O, Si1 shares corners with 2 Al and 2 Si (Si–O–Si 139°). Through its 4 O, Si2 shares corners with 3 Al and 1 Si (Si–O–Si 139°). That count leaves out Rb.", "The relaxed crystal is itself among the listed phases, one from the Materials Project, and the Materials Project or the COD lists a sample in its space group.", "No moments survive from a start with parallel spins.", "The band gap is direct, at Γ."]}, "run_times": {"relaxation_and_ground_state": ["The learned potential PET-MAD, first guess at the structure, which DFT may not use (34 atoms): 16 s on 4 vCPUs (AMD EPYC).", "r²SCAN single point, 2 runs (34 atoms): 15 s (81 k-points) and 17 s (24 k-points, spin-polarised) on 16 vCPUs (AMD EPYC).", "r²SCAN relaxation (34 atoms, 24 k-points, 6 steps): 16 s on 16 vCPUs (AMD EPYC).", "r²SCAN single point with band energies (34 atoms, 24 k-points, bands at 45 k-points): 32 s on 16 vCPUs (AMD EPYC).", "r²SCAN single point with band energies (34 atoms, 24 k-points, bands at 4 k-points): 32 s on 4 vCPUs (AMD EPYC).", "Together these used 25 vCPU-minutes."]}}